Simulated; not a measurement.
{"formula": "C13H6F5NO2", "space_group": "P-1", "property": "relaxed structure and formation energy", "method": {"name": "r²SCAN+rVV10", "program": "dft", "known_error": "On molecular and organic crystals with hydrogen in our tests, none with a Hubbard U, it put 14 formation energies 0.1 eV per atom below their measured enthalpies, and made volumes 5% too small, on average. Its competing phases and elements may have used any of our builds. Put on one zero, their energies agreed within 0.13 meV per atom in nine of ten, but about one magnetic run in fifty ended in another state."}, "notes": ["The hull is built from a list of measured and predicted phases of these elements, in the same method. Most of those were relaxed by a learned potential and then loosely by DFT, which in a few left the potential's cell as it was.", "The formation energy leaves out zero-point energy, which matters with so much hydrogen, and in our tests those of compounds rich in N–H bonds lay 0.06 to 0.19 eV per atom below their measured enthalpies.", "The cohesive energy is relative to free atoms, and not to free molecules.", "An organic compound can lie far above the hull and still keep, since its bonds change only over high barriers.", "The groups are judged by their atoms' distances, and leave out bonds to metals.", "A label such as C1 counts that element's sites, in the structure's order.", "The formation energy is relative to graphite, H₂ molecules, O₂ molecules, N₂ molecules and F₂ molecules.", "Our list of phases has no other structure of this formula, so none was compared.", "In a crystal of molecules, the gap in r²SCAN+rVV10 was typically 35 to 45% narrower than by G₀W₀ in our tests."], "caution": "Some of these results are doubtful; see the notes after them.", "structure": {"cell": {"a": 5.944, "b": 11.299, "c": 9.37, "alpha": 107.62, "beta": 100.13, "gamma": 110.5}, "sites": [["C", "2i", -0.0034, 0.2883, 0.2345], ["C", "2i", 0.0494, 0.832, 0.1748], ["C", "2i", 0.0791, 0.8804, 0.6541], ["C", "2i", 0.0917, 0.7604, 0.2663], ["C", "2i", 0.1111, 0.3415, 0.7259], ["C", "2i", 0.1725, 0.8206, 0.7434], ["C", "2i", 0.1956, 0.1977, 0.9038], ["C", "2i", 0.1775, 0.1627, 0.4125], ["C", "2i", 0.257, 0.3345, 0.3008], ["C", "2i", 0.3626, 0.3758, 0.8048], ["C", "2i", 0.3458, 0.2709, 0.3895], ["C", "2i", 0.4024, 0.3002, 0.8954], ["C", "2i", 0.4103, 0.5177, 0.1997], ["H", "2i", 0.0749, 0.6652, 0.8355], ["H", "2i", 0.2473, 0.6003, 0.0451], ["H", "2i", 0.2432, 0.1128, 0.481], ["H", "2i", 0.3746, 0.8589, 0.7965], ["H", "2i", 0.3772, 0.5375, 0.6654], ["H", "2i", 0.4521, 0.6941, 0.5594], ["O", "2i", 0.1952, 0.4993, 0.1276], ["O", "2i", 0.3684, 0.6765, 0.0234], ["N", "2i", 0.4422, 0.4418, 0.2818], ["F", "2i", 0.0546, 0.4062, 0.6353], ["F", "2i", 0.244, 0.9848, 0.6303], ["F", "2i", 0.2434, 0.928, 0.1639], ["F", "2i", 0.2361, 0.1269, 0.9884], ["F", "2i", 0.3274, 0.7904, 0.3458]], "relaxed_in": "r²SCAN+rVV10", "before_relaxation": {"source": "a measured one from the Crystallography Open Database", "space_group": "P-1", "cell": {"a": 5.842, "b": 10.259, "c": 11.062, "alpha": 105.3, "beta": 103.85, "gamma": 106.03}, "sites": [["C", "2i", 0.0211, 0.2832, 0.231], ["C", "2i", 0.0321, 0.8444, 0.1684], ["C", "2i", 0.0387, 0.8613, 0.6364], ["C", "2i", 0.0832, 0.7738, 0.256], ["C", "2i", 0.1095, 0.3306, 0.7364], ["C", "2i", 0.1367, 0.8174, 0.7355], ["C", "2i", 0.2132, 0.1921, 0.9078], ["C", "2i", 0.2164, 0.191, 0.4323], ["C", "2i", 0.28, 0.3403, 0.3006], ["C", "2i", 0.3614, 0.3711, 0.8122], ["C", "2i", 0.3758, 0.2926, 0.4004], ["C", "2i", 0.4092, 0.2969, 0.9007], ["C", "2i", 0.4191, 0.517, 0.1917], ["H", "2i", 0.042, 0.685, 0.844], ["H", "2i", 0.259, 0.608, 0.036], ["H", "2i", 0.274, 0.158, 0.501], ["H", "2i", 0.3, 0.849, 0.774], ["H", "2i", 0.399, 0.536, 0.687], ["H", "2i", 0.451, 0.671, 0.555], ["O", "2i", 0.2037, 0.4922, 0.119], ["O", "2i", 0.359, 0.676, 0.0177], ["N", "2i", 0.4586, 0.4452, 0.2752], ["F", "2i", 0.0432, 0.3965, 0.649], ["F", "2i", 0.1963, 0.9589, 0.6038], ["F", "2i", 0.2195, 0.9448, 0.1602], ["F", "2i", 0.2616, 0.1236, 0.9936], ["F", "2i", 0.3214, 0.8073, 0.3318]]}}, "values": {"formation_energy_eV_per_atom": -0.514, "energy_above_hull_meV_per_atom": 308, "cohesive_energy_eV_per_atom": 5.3, "band_gap_eV": 2.86, "gap_is_direct": false, "least_direct_gap_eV": 2.88, "density_g_per_cm3": 1.89, "volume_Å3_per_atom": 9.87, "magnetic_order": "none", "covalent_groups_of_non_metals_per_formula_unit": {"C13H6F5NO2": 1}, "dimensions_of_bonding": 0, "is_polar": false, "nearest_neighbours_Å": {"H–N": 1.01, "H–O": 1.01, "C–H": 1.07, "C–O": 1.25, "C–F": 1.32, "C–C": 1.38}, "neighbours": {"C1, C6, C8 and C11": "1 H at 1.07 to 1.09 Å and 2 C at 1.38 to 1.40 Å (C–C–C 118 to 121°)", "C2, C3, C4, C5 and C7": "1 F at 1.32 to 1.35 Å and 2 C at 1.38 to 1.40 Å", "C9": "2 C at 1.40 Å and 1 N at 1.41 Å", "C10": "3 C (1 at 1.40, 1 at 1.42 and 1 at 1.48 Å)", "C12": "1 O at 1.33 Å and 2 C at 1.40 and 1.42 Å", "C13": "1 O at 1.25 Å, 1 N at 1.35 Å and 1 C at 1.48 Å", "H1, H3, H4 and H6": "1 C at 1.07 to 1.09 Å", "H2": "1 O at 1.01 Å, facing 1 O at 1.54 Å (O–H···O 151°)", "H5": "1 N at 1.01 Å, facing 1 F at 1.88 Å (N–H···F 136°)", "O1": "1 C at 1.25 Å", "O2": "1 H at 1.01 Å and 1 C at 1.33 Å", "N": "1 H at 1.01 Å and 2 C at 1.35 and 1.41 Å (C–N–C 129°)", "F1, F2, F3, F4 and F5": "1 C at 1.32 to 1.35 Å"}, "lowest_mixture_of_other_formulas": [{"formula": "C", "share_of_atoms": 0.43}, {"formula": "NH4(HF)3F", "space_group": "R3c", "share_of_atoms": 0.381, "formation_energy_eV_per_atom": -1.365, "structure_is_from": "the Materials Project"}, {"formula": "CO2", "space_group": "Pa-3", "share_of_atoms": 0.111, "formation_energy_eV_per_atom": -1.384, "structure_is_from": "the Materials Project"}, {"formula": "CF4", "space_group": "C2/c", "share_of_atoms": 0.073, "formation_energy_eV_per_atom": -2.036, "structure_is_from": "the Materials Project"}, {"formula": "N2", "space_group": "P4_2/mnm", "share_of_atoms": 0.005, "formation_energy_eV_per_atom": -0.047, "structure_is_from": "the Materials Project"}], "energy_above_that_mixture_meV_per_atom": 308}, "measured": ["The calculation began from the structure of COD 2003671 (Banks et al., Acta Crystallographica C, 1995, doi:10.1107/S0108270194014769)."], "notes_on_the_results": {"notes": ["DFT reaches this structure both by itself and after a learned potential has taken the relaxation's first steps. No distortion of lower symmetry was looked for, except any that an order of spins or orbitals brings, so the crystal may be unstable against one.", "The crystal's relaxation moved far from the starting structure.", "Its volume ends 8% smaller and its cell's c ends 15% shorter than in the measured structure from which it began. The calculation leaves out thermal and zero-point expansion.", "The strongest bonds, judged by their lengths, form separate C₁₃H₆O₂NF₅ groups, and the shortest contact between those is H–O at 2.19 Å. Between atoms other than H it is F–F at 2.81 Å.", "No moments survive from a start with parallel spins.", "The band gap is indirect, from the zone-boundary point k = (0.5, −0.5, 0) to the zone-boundary point k = (−0.5, 0.5, 0.5). The least direct gap lies at a point near k = (−0.53, 0.48, 0.36). Here k is in the reciprocal axes of the conventional cell."]}, "run_times": {"relaxation_and_ground_state": ["The learned potential PET-MAD, first guess at the structure, which DFT may not use (54 atoms): 58 s on 4 vCPUs (AMD EPYC).", "r²SCAN+rVV10 single point, 2 runs (54 atoms, 24 k-points, spin-polarised): 10 to 46 s each on 16 vCPUs.", "r²SCAN+rVV10 relaxation, 7 runs (54 atoms): from 7 s (12 k-points, 2 steps) to 55 s (24 k-points, 18 steps) on 16 vCPUs, summing to 3.0 min.", "r²SCAN+rVV10 single point with band energies, 3 runs (54 atoms, 24 k-points): from 8 s (bands at 15 k-points) to 41 s (bands at 76 k-points) on 16 vCPUs, summing to 75 s.", "Together these used 87 vCPU-minutes."]}}